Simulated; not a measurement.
{"formula": "Tl2Mn(H2P2O7)2·2H2O", "space_group": "P-1", "property": "magnetic ground state among collinear orders", "method": {"name": "r²SCAN+U (U = 1.7 eV on Mn)", "program": "dft", "known_error": "On oxides and halides with a U in our tests, it told rightly whether a magnet has a net moment or is an antiferromagnet in 158 of 184, missed measured ordered moments by 0.3 μB on average, and gave an order to 10 of 11 that really have none. Its competing phases and elements may have used one too. Put on one zero, their energies agreed within 0.13 meV per atom in nine of ten, but about one magnetic run in fifty ended in another state."}, "notes": ["The moments are spins alone, and a site's is that within a sphere whose radius is about 0.4 of its atom's shortest bond.", "The values with spin–orbit coupling rest on a further run, with no atom moved and the spins started along c. All the others leave it out.", "In our tests on oxides of divalent Mn or Ni, the gap in r²SCAN with a U was mostly too narrow, by up to 1.8 eV.", "With spin–orbit coupling a gap in r²SCAN+U is usually too narrow, so it needn't be nearer the real one than the gap without."], "caution": "Some of these results are doubtful; see the notes after them.", "structure": {"cell": {"a": 6.931, "b": 7.542, "c": 7.749, "alpha": 80.22, "beta": 72.51, "gamma": 84.37}, "sites": [["Tl", "2i", 0.3914, 0.7667, 0.2017], ["Mn", "1a", 0, 0, 0], ["H", "2i", 0.1104, 0.3254, 0.7804], ["H", "2i", 0.1249, 0.1936, 0.6383], ["H", "2i", 0.2376, 0.4542, 0.034], ["H", "2i", 0.4433, 0.2376, 0.4175], ["P", "2i", 0.1697, 0.2292, 0.2579], ["P", "2i", 0.2489, 0.6884, 0.7466], ["O", "2i", 0.0527, 0.2183, 0.7626], ["O", "2i", 0.0695, 0.7377, 0.6504], ["O", "2i", 0.2016, 0.1063, 0.1163], ["O", "2i", 0.2256, 0.4958, 0.8409], ["O", "2i", 0.2538, 0.1624, 0.4156], ["O", "2i", 0.2465, 0.8245, 0.8682], ["O", "2i", 0.2539, 0.4181, 0.1631], ["O", "2i", 0.4344, 0.7036, 0.5722]], "relaxed_in": "r²SCAN+U (U = 1.7 eV on Mn)", "starting_structure": "a calculated one from the Materials Project"}, "values": {"magnetic_order": "ferromagnetic", "kind_of_order_is_decided_in_this_method": false, "net_moment_μB_per_formula_unit": 5.0, "magnetisation_T": 0.15, "site_moments_μB": {"Mn": 4.28}, "with_spin_orbit": {"sizes_of_spin_moments_μB": {"Mn": 4.28}, "net_spin_moment_μB_per_formula_unit": 5.0}, "without_it_on_the_same_k_points": {"sizes_of_spin_moments_μB": {"Mn": 4.28}, "net_spin_moment_μB_per_formula_unit": 5.0}, "list_of_orders": [{"order": "spins opposed in all of the Mn–Mn pairs at 6.93 Å, all at 7.54 Å and all at 7.75 Å", "energy_meV_per_magnetic_atom": -0.1}, {"order": "spins opposed in all of the Mn–Mn pairs at 6.93 Å, none at 7.54 Å and all at 7.75 Å", "energy_meV_per_magnetic_atom": 0.0}, {"order": "spins opposed in none of the Mn–Mn pairs at 6.93 Å, all at 7.54 Å and all at 7.75 Å", "energy_meV_per_magnetic_atom": 0.0}, {"order": "spins opposed in none of the Mn–Mn pairs at 6.93 Å, none at 7.54 Å and all at 7.75 Å", "energy_meV_per_magnetic_atom": 0.0}, {"order": "parallel spins", "energy_meV_per_magnetic_atom": 0}]}, "ground_state": {"method": "r²SCAN+U", "program": "dft", "energy_above_hull_meV_per_atom": 0}, "notes_on_the_results": {"notes": ["By their coarse meshes of k-points, the list's energies can be several meV off.", "The lowest orders that were compared lie within 1 meV per magnetic atom of each other, so in this method the crystal would order only below about 10 K, if at all, unless other pairs of spins couple more strongly.", "The magnetic order is undecided, since the lowest states are too close to rank with confidence. One of them has opposed spins and no net moment, and the values are for another.", "No state is clearly lower than this one, of those found from eight collinear starts. The list's distances and energies, per Mn, are from rougher runs with fewer k-points, on the structure relaxed from parallel spins. With the full k-points, and relaxed only where that promised a gain, the best other state lies 0.1 meV per Mn lower. That is so slight that parallel spins are shown by convention. The list leaves out further states, from 0.0 up."]}}